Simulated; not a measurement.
{"title": "Diffusion of In through AuAl₂, by Al vacancies", "series": ["Guests in AuAl₂, on the Al site", "In in intermetallic compounds, on a host atom's site"], "method": "Plane-wave PAW DFT in our DFT code, in a neutral periodic cell of the ideal crystal, of fixed size, at 0 K, with no zero-point energy or spin–orbit coupling. The learned potential PET-MAD-S 1.6 proposed starting structures, and gives none of the values. r²SCAN relaxed them with quicker settings: a 2×2×2 k-mesh, a smearing of 0.2 eV, coarser grids, larger cores for a host's late metals, and plane waves that fade out around 390 eV. r²SCAN's energies are single points at those structures, on a 6×6×6 mesh (interpolated from a coarser one) with that cutoff at 450 eV and a search for lower electronic and magnetic states, and are extrapolated from a smearing of 0.1 eV to none. PBEsol, RPBE and optB86b-vdW gave single points on the coarse mesh, with spin only where r²SCAN has moments and with those structures stretched to each one's own lattice, and take r²SCAN's correction for the mesh.", "search": "The potential found 8 forms and tried 42 paths between them. r²SCAN then made 10 relaxations, screened the saddles that could matter by single points, and made 3 climbing-image elastic bands, from bent starts. No saddle's vibrations were calculated. The search allows one vacancy, within 5.5 Å of the guest, and at most one host atom on a wrong site, so it leaves out clusters of vacancies. This is diffusion through the perfect lattice, while in a real film grain boundaries are often much faster.", "definitions": "The migration barrier is the highest saddle of the lowest path found on which the guest can travel without end, over the defect's lowest form. The pair has to travel as a whole, so the vacancy must also get round the guest, or leave it and come back. A binding energy is positive where the two attract. The activation energies are the highest saddle over the lone guest on its site, with and without the cost of making the vacancy, and hold at low temperature while few guests are paired. But where a vacancy costs less than the binding energy, most guests on these sites are paired in equilibrium, so the one with equilibrium vacancies counts from the pair, and equals the migration barrier. Clusters aren't allowed for. A guest that prefers another sort of site has to pay that difference too. A removed host atom goes to a reservoir at either of two limits. Each is where the host meets that pure element (face-centred cubic Au; face-centred cubic Al) or, if that comes first, where the other element's vacancies cost nothing. Each method has its own limits, which are named as in r²SCAN. These are outer bounds, which ignore antisites, the host's other compounds and any that the guest would form. A relaxation volume is by how much the defect would swell a free crystal, and directions are on the conventional cell's three axes.", "known_errors": "Against measurements, the main method's activation energies with equilibrium vacancies, taken at a pure element's chemical potential or midway between the two and not at these records' narrower limits, were 51% off on average (2.25 eV, and at worst 101% too high, for Mo in MoSi₂) for 10 cases in TiC, ZrC, NbC, NiAl, MoSi₂, TiSi₂, CoSi₂ and TiN, and 9 were too high. That misses our mark for the values. The other functionals erred alike. The cell's size and the search's limits explain a part. The rest, which wasn't tested, is probably that real samples are off stoichiometry, and diffuse by clusters of defects or along boundaries. So diffusion in a real film may be many decades faster. The barrier wasn't checked apart from the other terms. In tests, a final mesh 1.6 times as dense moved 9 barriers by 0.01 eV on average (0.4% of their size, and 0.03 eV at most), and 21 vacancies' formation energies by 0.03 eV on average (1.4% of their size, and 0.13 eV at most). Cells of twice the size moved 14 barriers by 0.09 eV on average (3.0% of their size, and 0.39 eV at most), and 12 vacancies' formation energies by 0.07 eV on average (2.3% of their size, and 0.29 eV at most). VASP in our DFT code's place moved 7 barriers by 0.01 eV on average (0.3% of their size, and 0.02 eV at most), and 4 vacancies' formation energies by 0.01 eV on average (0.3% of their size, and 0.02 eV at most). The search can miss a lower path or form. Of 53 routes that a test searched again, twice as hard and with other potentials, 4 ended with a saddle or a resting form over 0.1 eV lower, and 2 with one that much higher, by up to 23% of the barrier. Binding energies are less sure in proportion. The denser mesh moved 7 of them by 0.03 eV on average (9% of their size, and 0.06 eV at most), and the larger cells moved 10 by 0.04 eV (10%, and 0.14 eV at most).", "host": {"name": "AuAl₂", "structure": "fluorite", "space_group": "Fm-3m (225)", "r²SCAN lattice constants, Å": [6.012, 6.012, 6.012], "r²SCAN bulk modulus, GPa": 118, "supercell": "96 sites, at least 12.02 Å from their images", "formation energy, eV per atom": {"r²SCAN": -0.48, "PBEsol": -0.45, "RPBE": -0.42, "optB86b-vdW": -0.44}, "r²SCAN mean Bader charges, e": {"Au": -3.81, "Al": 1.9}, "r²SCAN chemical potentials, in eV from the pure elements'": {"Au-rich": {"Au": 0.0, "Al": -0.73}, "Al-rich": {"Au": -1.45, "Al": 0.0}}}, "values": {"migration barrier, eV": {"r²SCAN": 1.1, "PBEsol": 0.95, "RPBE": 0.87, "optB86b-vdW": 0.9}, "vacancy's formation energy, eV": {"against pure Al": {"r²SCAN": 1.9, "PBEsol": 1.92, "RPBE": 1.49, "optB86b-vdW": 1.74}, "Au-rich": {"r²SCAN": 1.18, "PBEsol": 1.24, "RPBE": 0.86, "optB86b-vdW": 1.08}, "Al-rich": {"r²SCAN": 1.9, "PBEsol": 1.92, "RPBE": 1.49, "optB86b-vdW": 1.74}}, "activation energy with equilibrium vacancies, eV": {"Au-rich": {"r²SCAN": 2.09, "PBEsol": 2.02, "RPBE": 1.54, "optB86b-vdW": 1.81}, "Al-rich": {"r²SCAN": 2.82, "PBEsol": 2.7, "RPBE": 2.17, "optB86b-vdW": 2.47}}, "binding energy of the lowest pair, eV": {"r²SCAN": 0.19, "PBEsol": 0.17, "RPBE": 0.18, "optB86b-vdW": 0.17}, "activation energy at a fixed concentration of vacancies, eV": {"r²SCAN": 0.91, "PBEsol": 0.78, "RPBE": 0.68, "optB86b-vdW": 0.72}, "r²SCAN binding energy of a pair 5.21 Å apart, partly with the quicker settings, eV": 0.01, "the path's highest hop that moves the guest": {"in which": "the guest moves 2.8 Å", "its top over the lowest pair, eV": {"r²SCAN": 0.84, "PBEsol": 0.73, "RPBE": 0.6, "optB86b-vdW": 0.64}}, "directions": "That barrier is for travel in all three dimensions.", "agreement": "r²SCAN, PBEsol, RPBE and optB86b-vdW put the migration barrier from 0.87 to 1.10 eV, a spread of 21% of r²SCAN's value."}, "rates": {"about": "Each is log₁₀ of a rate in s⁻¹, as ν exp(−E/kT) with that functional's energy. ν is 4.8 THz, the frequency in a sine-shaped well of the limiting hop's r²SCAN height, length and mass. That leaves out the entropy and the number of equivalent hops, which can add two or more decades, and an error of 0.1 eV is 0.75 decades at 400 °C.", "one pair's passages over the highest saddle": {"100 °C": {"r²SCAN": -2.2, "PBEsol": -0.2, "RPBE": 1.0, "optB86b-vdW": 0.6}, "400 °C": {"r²SCAN": 4.4, "PBEsol": 5.5, "RPBE": 6.2, "optB86b-vdW": 6.0}, "800 °C": {"r²SCAN": 7.5, "PBEsol": 8.2, "RPBE": 8.6, "optB86b-vdW": 8.5}}}, "the lowest form, in r²SCAN": {"form": "The guest is on a site of Al, 0.1 Å from its centre. Empty site: Al (2.9 Å from the guest).", "guest's nearest atoms' distances, Å": {"Au": [2.71, 2.71, 2.75, 2.75], "Al": [3.03, 3.03, 3.03, 3.03, 3.12]}, "guest's Bader charge, e": 0.52, "guest's Bader volume, Å³": 20.8, "guest's moment, μB": 0.0, "relaxation volume, Å³": 5.4, "atoms around the guest (x y z from it, Å)": "Au -1.61 -1.45 1.61; Au 1.62 -1.45 -1.62; Au -1.56 1.65 -1.56; Au 1.56 1.65 1.56; Al 0.00 0.09 3.03; Al -3.03 0.09 0.00; Al 0.00 0.10 -3.03; Al 3.03 0.10 0.00; Al 0.00 3.12 0.00"}, "the highest saddle, in r²SCAN": {"on a hop in which": "an atom of Al moves 3.02 Å", "that atom's nearest atoms' distances, Å": {"Au": [2.43, 2.44], "Al": [2.97, 2.98, 2.98, 3.04]}, "guest's nearest atoms' distances, Å": {"Au": [2.7, 2.71, 2.76, 2.77], "Al": [3.03, 3.04, 3.06, 3.07, 3.12]}, "guest's Bader charge, e": 0.55, "guest's Bader volume, Å³": 20.7, "guest's moment, μB": 0.0, "relaxation volume, Å³": 8.9, "atoms around the guest (x y z from it, Å)": "Au -1.30 -1.62 1.72; Au -1.43 1.62 -1.63; Au 1.66 -1.56 -1.56; Au 1.67 1.56 1.55; Al 0.12 3.02 0.00; Al 0.12 0.00 -3.04; Al 0.11 -3.06 0.02; Al 0.18 0.02 3.07; Al 3.12 0.00 -0.01"}, "path": {"about": "Energies here are r²SCAN's with the quicker settings, over form A, which is the lowest with the final ones. These hops can be repeated without end, and each round advances the guest by 2.13 Å along [0 1 1] on average.", "forms": {"A": {"energy, eV": 0.0, "form": "The guest is on a site of Al, 0.1 Å from its centre. Empty site: Al (2.9 Å from the guest)."}, "B": {"energy, eV": 0.17, "form": "The guest is on a site of Al, 0.03 Å from its centre. Empty site: Al (4.2 Å from the guest)."}}, "hops": [{"from": "A", "to": "B", "in which": "an atom of Al moves 3.02 Å", "top, eV": 1.19}, {"from": "B", "to": "A", "in which": "an atom of Al moves 3.02 Å", "top, eV": 1.19}, {"from": "A", "to": "A", "in which": "the guest moves 2.8 Å", "top, eV": 0.96}]}, "run_times": ["r²SCAN relaxation of the perfect supercell, in our DFT code (96 atoms): 43 s on 16 vCPUs (AMD EPYC).", "r²SCAN single points at the full cutoff, on the fine mesh with a search for lower electronic states, and on the coarse mesh, in our DFT code, 6 runs (95 to 96 atoms): 24 to 30 s each on one H100.", "single points in PBEsol, RPBE, optB86b-vdW, in our DFT code, 4 runs (95 to 96 atoms): 9 to 22 s each on one H100.", "relaxations of a reference crystal or molecule in each functional, in our DFT code, 8 runs (1 to 3 atoms): 5 to 18 s each on 8 vCPUs (AMD EPYC, Intel Xeon).", "a search for forms and paths with the learned potential PET-MAD-S 1.6, which only proposes structures (95 atoms): 503 s on 8 vCPUs (AMD EPYC).", "a stretch of the search for the lowest path, which is many r²SCAN relaxations and elastic bands, in our DFT code (95 atoms): 78 s on one H100.", "a search for single sites' forms with the learned potential PET-MAD-S 1.6, which only proposes structures, 2 runs (95 to 96 atoms): 63 to 202 s each on 4 vCPUs (AMD EPYC, Intel Xeon).", "r²SCAN relaxations of one site, in our DFT code, 2 runs (95 to 96 atoms): 56 to 123 s each on 8 vCPUs (AMD EPYC, AMD EPYC 9755)."]}